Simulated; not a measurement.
{"series": "Ru(CH3C(CH)CHC(CH2)CH3)* → Ru* + CH3C(CH)CHC(CH2)CH3* on Ru(10-15)", "what_changes": "the layer that covers the face", "about": "These values are gathered from the members' own records, and the series may have further members that aren't given here. A pair of members is compared in the methods that have both. The methods disagree on it if two put it in opposite orders, each by more than any stated margin, and it's otherwise too close to tell if one is within that margin. Signs are counted likewise. A percentage is null where the mean size is within the margin. Agreement between methods doesn't show that they're right.", "quantities": [{"quantity": "the top above the reactants, in eV", "methods_and_checks": ["Plane-wave PAW DFT. rev-vdW-DF2 made the structures and vibrations, from starts that learned potentials proposed, and r²SCAN+rVV10, optB88-vdW and RPBE are single points on those structures. optB88-vdW is close kin to rev-vdW-DF2, so their agreement shows little. RPBE has no dispersion, so it binds large fragments too weakly, to the slab and to each other. A star marks what is adsorbed. Energies are electronic, with no zero-point energy unless they say so. PET-MAD ran with D3 dispersion. A covered cell keeps its whole layer, and no barrier to getting through that is counted. Against 15 barriers of small molecules on Ru, Rh, Ir and NiAl, derived from measurements (three are those of functionals that match molecular beams, one of them RPBE), the mean absolute error was 0.41 eV (46% of the mean size) in rev-vdW-DF2, 0.50 (55%) in r²SCAN+rVV10, 0.35 (39%) in optB88-vdW and 0.16 (18%) in RPBE. On average rev-vdW-DF2 put the 7 from the gas 0.56 eV (77%) too low, the 5 splittings on the surface 0.29 eV (31%) too low and the 3 recombinations 0.28 eV (22%) too high. In rev-vdW-DF2, 29 differences between them of over 0.2 eV (0.87 on average) were 58% off, and 86% had the right sign. So rev-vdW-DF2 missed our pass mark (0.2 eV and 25%, with differences under 50% off and 85% right in sign). RPBE met it. Trends between faces are barely tested. No measured case had a halogen, a precursor or a large ligand, or was on Mo or a silicide. That check is of clean faces. Among spectators only two values were checked, water's binding among O on Ru and CO's barrier to burning among O on Rh (with 0.44 of a layer, against the measured 0.5), and the mean absolute error was 0.18 eV (20% of the mean size) in rev-vdW-DF2, 0.33 (37%) in r²SCAN+rVV10, 0.18 (21%) in optB88-vdW and 0.27 (30%) in RPBE. These are too few for a pass."], "members": [{"member": "none", "rev-vdW-DF2": 1.44, "r²SCAN+rVV10": 1.56, "optB88-vdW": 1.44, "RPBE": 1.47}, {"member": "O*, 18 in the cell, or 13.3 a nm²", "note": "Its own record lists doubts. ", "rev-vdW-DF2": 4.97, "r²SCAN+rVV10": 5.21, "optB88-vdW": 4.94, "RPBE": 5.65}], "agreement": {"margin": 0.05, "all methods but RPBE": {"on_each_member's_sign": {"agree": 2, "disagree": 0}, "on_each_pair's_order": {"agree": 1, "disagree": 0}}, "all methods": {"on_each_member's_sign": {"agree": 2, "disagree": 0}, "on_each_pair's_order": {"agree": 1, "disagree": 0}}, "r²SCAN+rVV10 against rev-vdW-DF2": {"on_each_member's_sign": {"agree": 2, "disagree": 0}, "on_each_pair's_order": {"agree": 1, "disagree": 0}, "mean_difference": 0.18, "mean_absolute_difference_as_percent_of_the_mean_size": 5.6, "mean_absolute_difference_in_changes_between_members_as_percent_of_their_mean_size": 3.4}, "optB88-vdW against rev-vdW-DF2": {"on_each_member's_sign": {"agree": 2, "disagree": 0}, "on_each_pair's_order": {"agree": 1, "disagree": 0}, "mean_difference": -0.015, "mean_absolute_difference_as_percent_of_the_mean_size": 0.5, "mean_absolute_difference_in_changes_between_members_as_percent_of_their_mean_size": 0.8}, "RPBE against rev-vdW-DF2": {"on_each_member's_sign": {"agree": 2, "disagree": 0}, "on_each_pair's_order": {"agree": 1, "disagree": 0}, "mean_difference": 0.355, "mean_absolute_difference_as_percent_of_the_mean_size": 11.1, "mean_absolute_difference_in_changes_between_members_as_percent_of_their_mean_size": 18.4}}}]}